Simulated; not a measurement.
{"material": "C2/m NbSb₂(10-1) on Fd-3m LaRh₂(111)", "family": "joints between two conductors", "design": {"substrate": "LaRh2", "film": "NbSb2", "fit": 1}, "method": "One abrupt interface between two stoichiometric slabs in vacuum, at 0 K, with the film strained to the substrate. Indices are on the axes of each space group's standard setting. Each crystal was relaxed beforehand in r²SCAN+rVV10 in VASP. The learned potential PET-MAD ranked its faces and endings, and with D3 chose the arrangement, and but for magnetic metals and some other magnets set the film's thinning and inner displacements and each slab's far face, which DFT holds as they are. r²SCAN+rVV10 in our DFT code (PAW, 480 eV, dipole correction) relaxed up to 6 Å on each side of the interface, and the same atoms of each slab alone, for up to three pairs of endings. The values are those of the pair with the highest work of separation less the cost of its two cuts, which is the potential's less what the bare slabs gain in DFT.", "check_against_measurements": {"summary": "The works were compared with published values for 30 pairs. The 6 pairs of solid elements, whose values rest on estimated surface energies, were 0.27 J/m² off (root mean square), but the 24 of a metal on a carbide, nitride or boride, mostly measured as liquid drops and then raised by 28% (the median by which the solid metals' calculated surface energies exceed their liquids' measured surface tensions), were 1.3 J/m² too high on average, and their differences hardly beat predicting none (1.15 against 1.26 J/m²). The work functions of 41 faces, nearly all of elements, were 0.31 eV off, and 0.11 eV too low on average. Works between other compounds, and the distance, are unchecked. About a fifth of the library was added after this comparison: most of its magnets, ordered alloys and semimetals, every crystal of over 24 atoms, and those with Pr, Nd or a noble gas.", "properties": {"work of separation": {"bar": "missed, with an error in a change of 1.18 J/m², against a bar of 0.45 and 1.44 for predicting no change", "least_change_taken_as_resolved": "1.45 J/m²"}, "contact potential": {"bar": "missed, with an error in a change of 0.41 eV, against a bar of 0.30 and 0.82 for predicting no change", "least_change_taken_as_resolved": "0.45 eV"}}}, "warnings": ["Nothing tests how far the two crystals would react in time, or whether this interface could be grown. Other faces, endings or oxygen contents can give very different values."], "caution": "Some of these results are doubtful; see the notes after them.", "substrate": {"formula": "LaRh2", "space_group": "Fd-3m", "lattice_lengths_A": [7.628, 7.628, 7.628], "face": "(111)", "cells_in_the_ending": 1, "outer_planes_before_relaxing": "Rh, La at 0.6 Å, Rh₃ at 2.2 Å", "on_the_relaxed_bare_face": "each element's outermost atom lies at a depth of 0.0 Å for Rh and 0.2 Å for La", "bare_work_function_eV": 3.22}, "film": {"formula": "NbSb2", "space_group": "C2/m", "lattice_lengths_A": [10.262, 3.658, 8.371], "face": "(10-1)", "cells_in_the_ending": 1, "outer_planes_before_relaxing": "Sb, Sb at 0.7 Å, Nb at 1.3 Å, Nb at 1.9 Å", "on_the_relaxed_bare_face": "each element's outermost atom lies at a depth of 0.0 Å for Sb and 1.3 Å for Nb", "note": "The lattice lengths are the unstrained crystal's, and the bare levels the strained film's.", "bare_work_function_eV": 4.84}, "fit": "3 cells of NbSb₂(10-1) on 4 of LaRh₂(111), with [101] along [1-21], in 100.8 Å² and 126 atoms; the film is strained by −1.1% and −1.7% in the plane and +1.0% along its normal", "values": {"work_of_separation_J_per_m2": 2.21, "shortest_distance_across_A": 2.52, "contact_potential_eV": 1.62}, "standard_errors": {}, "definitions": {"work_of_separation_J_per_m2": "The energy to part the interface into two relaxed slabs, with the film still strained.", "shortest_distance_across_A": "The shortest distance between an atom of the substrate and one of the film.", "contact_potential_eV": "The film's work function less the substrate's, on the bare faces that join."}, "search": ["the learned potential PET-MAD, with D3's dispersion, relaxed 32 placings of 2 pairs of endings, and has a work of separation of 2.47 J/m² for this one", "LaRh₂ ends, before relaxing and in one cell of its face, in Rh, La at 0.6 Å, Rh₃ at 2.2 Å", "NbSb₂ ends, before relaxing and in one cell of its face, in Sb, Sb at 0.7 Å, Nb at 1.3 Å, Nb at 1.9 Å"], "other_endings": ["in the same DFT with LaRh₂ ending in La, Rh₃ at 1.7 Å, which ranks 0.62 J/m² behind: contact potential +2.72 eV and work of separation 1.62 J/m², with a bare work function of 2.12 eV for LaRh₂ and Sb–Rh nearest across (its joined cell's furthest atom, of La, moved 2.00 Å; less sure, for a rearranged joined cell)"], "bonding": "shortest distance across 2.52 Å (Sb–Rh, the film's atom first); contacts within 1.17 times their covalent radii and 0.7 Å of both atoms' shortest: Sb–Rh 14.9 per nm² at 2.52–3.19 Å, Nb–Rh 4.0 per nm² at 2.56–3.22 Å, Sb–La 8.9 per nm² at 3.13–3.75 Å, Nb–La 2.0 per nm² at 3.32–3.35 Å", "structure": {"cell_A": [[0.0, 9.342, 0.0], [-10.788, 0.0, 0.0], [0.0, 0.0, 38.4]], "symbols": "La Rh Rh Rh La Rh La Rh Rh Rh La Rh La Rh Rh Rh La Rh La Rh Rh Rh La Rh La Rh Rh Rh La Rh La Rh Rh Rh La Rh La Rh Rh Rh La Rh La Rh Rh Rh La Rh La Rh Rh Rh La Rh La Rh Rh Rh La Rh La Rh Rh Rh La Rh La Rh Rh Rh La Rh Sb Sb Nb Nb Sb Sb Sb Sb Nb Nb Sb Sb Sb Sb Nb Nb Sb Sb Sb Sb Nb Nb Sb Sb Sb Sb Nb Nb Sb Sb Sb Sb Nb Nb Sb Sb Sb Sb Nb Nb Sb Sb Sb Sb Nb Nb Sb Sb Sb Sb Nb Nb Sb Sb", "substrate_atoms": 72, "positions_from_the_learned_potential_A": [[-5.39, 3.12, 6.92], [-1.32, 0.77, 8.38], [-4.06, 0.76, 8.37], [-2.69, 3.14, 8.38], [-5.39, 3.11, 10.12], [-2.7, 1.55, 10.5], [-5.4, 9.34, 11.12], [-4.05, 2.34, 12.76], [-6.74, 2.34, 12.76], [-2.7, 0.0, 12.76], [-5.38, 0.01, 14.42], [-5.37, 3.13, 14.99], [-2.71, 1.56, 15.51], [-6.75, 3.91, 17.11], [-3.97, 3.9, 17.13], [-5.34, 1.56, 17.16], [-2.88, 1.61, 18.88], [-8.61, 4.78, 19.32], [-8.08, 7.79, 6.92], [-4.02, 5.44, 8.38], [-6.75, 5.43, 8.37], [-5.39, 7.81, 8.38], [-8.09, 7.78, 10.12], [-5.39, 6.22, 10.5], [-8.09, 4.67, 11.12], [-6.74, 7.01, 12.76], [-9.44, 7.01, 12.76], [-5.39, 4.67, 12.76], [-8.04, 4.71, 14.4], [-8.09, 7.82, 15.0], [-5.37, 6.32, 15.7], [-9.38, 8.63, 17.27], [-6.64, 8.55, 17.19], [-8.12, 6.21, 17.14], [-5.35, 5.49, 19.06], [-10.76, 2.81, 19.15], [-10.78, 3.12, 6.92], [-6.71, 0.77, 8.38], [-9.45, 0.76, 8.37], [-8.08, 3.14, 8.38], [-0.0, 3.11, 10.12], [-8.09, 1.55, 10.5], [-0.0, 9.34, 11.12], [-9.44, 2.34, 12.76], [-1.35, 2.34, 12.76], [-8.09, 0.0, 12.76], [-0.0, 9.26, 14.38], [-10.78, 3.07, 14.88], [-8.07, 1.54, 15.5], [-1.31, 3.85, 17.05], [-9.42, 3.87, 17.03], [-10.75, 1.48, 16.96], [-7.84, 1.72, 18.82], [-2.11, 4.7, 19.34], [-2.69, 7.79, 6.92], [-9.41, 5.44, 8.38], [-1.36, 5.43, 8.37], [-10.78, 7.81, 8.38], [-2.7, 7.78, 10.12], [-10.79, 6.22, 10.5], [-2.7, 4.67, 11.12], [-1.35, 7.01, 12.76], [-4.05, 7.01, 12.76], [0.0, 4.67, 12.76], [-2.72, 4.73, 14.42], [-2.73, 7.8, 15.01], [-10.76, 6.17, 15.64], [-3.99, 8.55, 17.41], [-1.32, 8.63, 17.05], [-2.6, 6.24, 17.23], [-0.1, 6.8, 19.03], [-5.53, 9.34, 19.74], [-3.44, 7.53, 31.48], [-3.43, 3.71, 31.0], [-1.64, 5.68, 30.02], [-5.24, 8.66, 29.47], [-3.43, 1.55, 29.13], [-3.44, 6.91, 28.14], [-1.64, 4.24, 27.54], [-1.64, 0.37, 26.82], [-3.44, 2.45, 26.22], [-3.43, 5.51, 25.6], [-1.65, 7.65, 24.99], [-1.61, 3.68, 24.32], [-3.44, 1.02, 23.54], [-3.39, 6.36, 22.87], [-1.71, 8.65, 22.18], [-5.42, 1.93, 21.56], [-3.54, 3.96, 21.3], [-3.18, 7.7, 19.81], [-7.03, 7.53, 31.48], [-7.03, 3.71, 31.0], [-5.24, 5.68, 30.02], [-8.83, 8.66, 29.47], [-7.03, 1.55, 29.13], [-7.03, 6.91, 28.14], [-5.24, 4.24, 27.54], [-5.24, 0.37, 26.82], [-7.03, 2.45, 26.22], [-7.04, 5.53, 25.57], [-5.21, 7.62, 24.97], [-5.25, 3.66, 24.3], [-7.05, 0.98, 23.6], [-6.97, 6.5, 22.78], [-5.06, 8.51, 22.1], [-9.06, 2.27, 21.84], [-7.13, 4.09, 21.26], [-7.76, 7.68, 19.46], [-10.63, 7.53, 31.48], [-10.62, 3.71, 31.0], [-8.84, 5.68, 30.02], [-1.64, 8.66, 29.47], [-10.63, 1.55, 29.13], [-10.63, 6.91, 28.14], [-8.83, 4.24, 27.54], [-8.83, 0.37, 26.82], [-10.63, 2.45, 26.22], [-10.62, 5.55, 25.55], [-8.8, 7.66, 24.96], [-8.86, 3.68, 24.31], [-10.64, 0.96, 23.72], [-10.61, 6.64, 22.79], [-8.77, 8.68, 22.14], [-1.45, 2.28, 21.84], [-10.67, 4.45, 21.09], [-10.68, 0.45, 20.22]], "relaxed_positions_A": [[-5.39, 3.12, 6.92], [-1.32, 0.77, 8.38], [-4.06, 0.76, 8.37], [-2.69, 3.14, 8.38], [-5.39, 3.11, 10.12], [-2.7, 1.55, 10.5], [-5.4, 9.34, 11.12], [-4.05, 2.34, 12.76], [-6.74, 2.34, 12.76], [-2.7, 0.0, 12.76], [-5.39, -0.01, 14.38], [-5.38, 3.15, 14.95], [-2.74, 1.54, 15.47], [-6.7, 3.94, 17.15], [-3.96, 3.89, 17.13], [-5.35, 1.53, 17.08], [-2.89, 1.61, 18.84], [-8.57, 4.76, 19.28], [-8.08, 7.79, 6.92], [-4.02, 5.44, 8.38], [-6.75, 5.43, 8.37], [-5.39, 7.81, 8.38], [-8.09, 7.78, 10.12], [-5.39, 6.22, 10.5], [-8.09, 4.67, 11.12], [-6.74, 7.01, 12.76], [-9.44, 7.01, 12.76], [-5.39, 4.67, 12.76], [-8.04, 4.72, 14.37], [-8.13, 7.86, 15.03], [-5.38, 6.31, 15.7], [-9.42, 8.62, 17.45], [-6.67, 8.5, 17.25], [-8.17, 6.22, 17.14], [-5.26, 5.49, 19.06], [-10.63, 2.66, 19.09], [-10.78, 3.12, 6.92], [-6.71, 0.77, 8.38], [-9.45, 0.76, 8.37], [-8.08, 3.14, 8.38], [-0.0, 3.11, 10.12], [-8.09, 1.55, 10.5], [-0.0, 9.34, 11.12], [-9.44, 2.34, 12.76], [-1.35, 2.34, 12.76], [-8.09, 0.0, 12.76], [-0.02, 9.28, 14.34], [-10.77, 3.11, 14.84], [-8.03, 1.52, 15.46], [-1.28, 3.86, 16.98], [-9.39, 3.84, 16.99], [-10.75, 1.5, 16.87], [-7.76, 1.67, 18.77], [-2.01, 4.39, 19.36], [-2.69, 7.79, 6.92], [-9.41, 5.44, 8.38], [-1.36, 5.43, 8.37], [-10.78, 7.81, 8.38], [-2.7, 7.78, 10.12], [-10.79, 6.22, 10.5], [-2.7, 4.67, 11.12], [-1.35, 7.01, 12.76], [-4.05, 7.01, 12.76], [0.0, 4.67, 12.76], [-2.73, 4.74, 14.4], [-2.76, 7.79, 15.05], [-10.77, 6.21, 15.6], [-4.03, 8.54, 17.42], [-1.34, 8.66, 17.11], [-2.59, 6.23, 17.36], [-0.23, 6.69, 19.05], [-5.58, 9.34, 19.83], [-3.42, 7.51, 31.5], [-3.41, 3.69, 31.03], [-1.63, 5.66, 30.05], [-5.22, 8.64, 29.5], [-3.42, 1.53, 29.16], [-3.42, 6.89, 28.17], [-1.62, 4.22, 27.56], [-1.62, 0.35, 26.85], [-3.42, 2.43, 26.25], [-3.41, 5.48, 25.61], [-1.62, 7.6, 24.99], [-1.6, 3.64, 24.31], [-3.45, 0.97, 23.54], [-3.37, 6.35, 22.87], [-1.67, 8.61, 22.19], [-5.43, 1.92, 21.59], [-3.52, 3.95, 21.33], [-3.24, 7.82, 19.85], [-7.02, 7.51, 31.5], [-7.01, 3.69, 31.03], [-5.22, 5.66, 30.05], [-8.81, 8.64, 29.5], [-7.01, 1.53, 29.16], [-7.02, 6.89, 28.17], [-5.22, 4.22, 27.56], [-5.22, 0.35, 26.85], [-7.02, 2.43, 26.25], [-7.02, 5.49, 25.59], [-5.19, 7.58, 25.01], [-5.23, 3.62, 24.31], [-7.02, 0.91, 23.63], [-6.99, 6.45, 22.82], [-5.09, 8.45, 22.18], [-8.97, 2.21, 21.81], [-7.12, 4.08, 21.23], [-7.81, 7.58, 19.51], [-10.61, 7.51, 31.5], [-10.61, 3.69, 31.03], [-8.82, 5.66, 30.05], [-1.62, 8.64, 29.5], [-10.61, 1.53, 29.16], [-10.61, 6.89, 28.17], [-8.81, 4.22, 27.56], [-8.81, 0.35, 26.85], [-10.61, 2.43, 26.25], [-10.61, 5.5, 25.57], [-8.8, 7.61, 24.98], [-8.82, 3.63, 24.32], [-10.62, 0.95, 23.71], [-10.61, 6.55, 22.77], [-8.79, 8.64, 22.19], [-1.45, 2.25, 21.79], [-10.59, 4.33, 21.05], [-10.63, 0.36, 20.19]], "largest_force_eV_per_A": 0.071}, "notes_on_the_results": {"warnings": ["NbSb₂ has few states at its Fermi level, which its faces, strain or doping can therefore move, and it's calculated without spin–orbit coupling.", "The joined cell has rearranged, moving an atom of Rh in LaRh₂ by 2.7 Å and an atom of Sb in NbSb₂ by 2.5 Å, and another search could end elsewhere.", "The crystals have begun to react or mix, and the values include that. These atoms have lost at least half of their shortest bonds to their own crystal, and are bonded to the other: 1 Sb of NbSb₂ (from Nb to Rh).", "Alone, the slab of LaRh₂ has rearranged, moving an atom of Rh by 3.1 Å. Its bare levels are that slab's, and the work is measured against it."]}, "run_times": ["structure search with the learned potential PET-MAD and D3 (126 atoms): 345 s on 16 vCPUs (AMD EPYC).", "r²SCAN+rVV10 relaxation of a slab in our DFT code, 3 runs (72 to 126 atoms): 737 to 3,604 s each on 16 vCPUs (Intel Xeon).", "r²SCAN+rVV10 single point of a slab in our DFT code, 3 runs (72 to 126 atoms): 506 to 2,956 s each on 60 vCPUs (AMD EPYC, Intel Xeon).", "r²SCAN+rVV10 relaxation of a slab in our DFT code, 2 runs (54 to 126 atoms): 119 to 433 s each on 16 vCPUs (AMD EPYC, Intel Xeon).", "r²SCAN+rVV10 single point of a slab in our DFT code (54 atoms): 61 s on 16 vCPUs (AMD EPYC).", "r²SCAN+rVV10 single point of a slab in our DFT code (126 atoms): 767 s on 60 vCPUs (Intel Xeon)."]}